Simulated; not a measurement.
{"material": "amorphous SiO₂/largely crystalline HfO₂ with an oxide layer of 50% Ac and 50% Ce, at 3.6×10¹⁴ cations/cm²", "family": "thinner and thicker dipole layers between amorphous silica and largely crystalline hafnia", "design": {"dopant": "Ce", "codopant": "Ac", "share": 50, "cations": 4}, "added_cations_1e14_per_cm2": {"Ac": 1.81, "Ce": 1.81}, "method": "Learned potentials made this structure. NEP89 quenched the two films, and PET-MAD relaxed them, and then, with every mass set to 25 u, melted the middle of the stack at 5000 K, held it at 3200 K for 4.5 ps, cooled it to 1400 K in 9 ps and then to 100 K, and relaxed it. r²SCAN at 500 eV (PAW, Γ point, dipole correction) then relaxed it for up to 12 steps, towards 0.12 eV/Å. Atoms tagged 0 stayed where the potentials put them, and those tagged 2 moved as one body. The undoped stacks' and crystalline oxides' values were calculated beforehand in the DFT code, with the same PAW files. A threshold shift is the vacuum step of a blank, which is the same stack with a layer of HfO₂, less this stack's. The blank's layer has as many cations as this one. What HSE06 adds to the blank is taken from a blank with eight. No cell was tested for whether bonds still join the silica to the hafnia.", "check_against_measurements": "At this dose the method failed its check. With La, Al and Y, mean shifts from the blank were 0.165 V off, where predicting no shift gives 0.166, though the three came out in the measured order. From the stack with no layer, which wasn't the check's zero, they were 0.05 V off. The measured values were interpolated or scaled from other doses, and the other elements and quantities are unchecked at this one. No measured shift was compared for Ac. No measured shift was compared for Ce.", "limits": "There is no silicon channel, gate metal or fixed charge, and the layer was put at the interface by hand. The potentials have no explicit long-range electrostatics. PET-MAD's energies favour large dipoles more than r²SCAN's do, so it probably exaggerates differences between layers. The slab's free faces can set its gap. The melt's height is fixed by an assumed volume for each oxide, which the added thickness mostly repeats.", "note": "This is one small glass. Its step scatters from glass to glass by 0.6 to 1.2 V, depending on the layer, so only the mean of many is a prediction. A state's shares are as the DFT code divides it among the atoms, and another division would give other shares.", "zero_of_the_shifts": "The blank only adds HfO₂ to HfO₂, which should shift nothing, yet its vacuum step lies 0.21 ± 0.05 V from that of the stack with no layer, for an unknown cause. So the zero of these shifts is unsure by about that much, and those from the blank were mostly more negative than the measured ones.", "threshold_shift_of_all_cells_V": {"mean": -0.385, "standard_error": 0.079, "cells": 124, "mean_from_the_stack_with_no_layer": -0.179}, "r2SCAN": {"vacuum_step_hafnia_less_silica_eV": -1.026, "slab_gap_eV": 1.065, "highest_filled_state_shares": {"O": 0.95, "Si": 0.0, "Hf": 0.05, "Ac": 0.0, "Ce": 0.0}, "lowest_empty_state_shares": {"O": 0.04, "Si": 0.0, "Hf": 0.0, "Ac": 0.0, "Ce": 0.96}, "threshold_shift_V": 0.219, "largest_force_left_eV_per_angstrom": 0.083, "dopants": {"Ac": {"effective_coordination_number": 4.81, "oxygen_bond_angstrom": 2.538, "share_of_its_oxygens_on_Si": 0.3, "share_of_its_oxygens_on_Hf": 0.8}, "Ce": {"effective_coordination_number": 4.33, "oxygen_bond_angstrom": 2.181, "share_of_its_oxygens_on_Si": 0.67, "share_of_its_oxygens_on_Hf": 0.33}}, "Si_O_Si_bridges": 42, "oxygens_on_one_Si": 12, "O_O_bonds": 0}, "HSE06_on_that_structure": {"vacuum_step_hafnia_less_silica_eV": -1.097, "slab_gap_eV": 2.634}, "structure_from_the_learned_potentials": {"cell_angstrom": [10.5, 10.5, 28.0], "elements": "O Si Si O O Si Si O O Si O O Si O O O O O Si O O O O O O O O O Si O O Si O O O Si Si O O O Si O O O Si O O Si O O Si Si Si O Si O O O O Si O O Si Si Si O Si Si O O O O Hf Hf O Hf Hf O O O Hf Hf O O O O O O O O O O Hf O O O Hf Hf Hf O O O O O O Hf O Hf O O O O O O O O O Hf Hf Hf O O O Hf O O O Hf O O Hf Hf Hf O O Hf O O Hf O O Hf O Hf Ac Ce O O O Ac O O O O Ce", "tags": "10001011111010010011000010101010111011110000100001011100011010100010011012111211221212221212222112122111222112121122222121111112121121222211112211111111111", "positions_angstrom": [[0.251, 10.445, 9.987], [2.773, 7.508, 5.982], [5.548, 6.995, 6.786], [3.584, 1.217, 7.727], [2.694, 1.568, 10.01], [3.217, 6.475, 8.493], [0.053, 4.83, 10.399], [2.995, 2.657, 12.263], [4.343, 9.926, 9.714], [6.01, 6.525, 13.989], [8.131, 2.539, 9.189], [2.497, 7.604, 7.582], [2.748, 1.152, 12.966], [8.548, 8.969, 5.824], [0.393, 4.509, 6.561], [1.274, 8.636, 11.733], [6.854, 7.806, 7.298], [10.115, 5.268, 8.924], [3.998, 0.907, 9.255], [7.18, 8.473, 11.02], [9.142, 8.653, 8.395], [6.147, 5.694, 6.025], [2.276, 0.732, 5.595], [8.913, 0.657, 7.362], [1.19, 3.668, 10.536], [10.33, 0.14, 5.217], [1.174, 0.705, 12.423], [8.212, 4.478, 7.268], [0.408, 10.03, 11.559], [4.796, 1.503, 5.445], [9.16, 4.208, 10.949], [2.027, 4.667, 6.515], [2.888, 6.877, 10.079], [9.303, 10.092, 11.969], [5.247, 1.933, 9.636], [0.05, 9.358, 8.815], [5.276, 3.54, 9.423], [6.613, 0.084, 12.13], [5.107, 7.196, 12.834], [5.223, 9.26, 16.869], [6.69, 4.342, 6.725], [7.545, 0.778, 5.101], [4.416, 7.71, 5.83], [2.776, 3.269, 6.105], [7.784, 9.959, 11.194], [5.593, 3.934, 7.868], [2.401, 5.958, 5.547], [9.656, 5.201, 7.376], [9.346, 6.672, 6.766], [7.706, 2.517, 11.991], [8.824, 0.057, 5.83], [2.679, 3.022, 10.695], [1.421, 7.411, 10.632], [0.719, 7.999, 9.352], [1.202, 10.078, 5.922], [2.55, 5.073, 8.003], [4.798, 6.534, 8.147], [0.583, 6.142, 11.192], [3.837, 4.006, 10.065], [6.364, 1.635, 5.858], [6.461, 4.158, 10.356], [6.475, 1.238, 7.44], [7.835, 3.316, 10.593], [3.366, 1.736, 6.212], [7.773, 1.135, 8.424], [0.888, 9.844, 7.513], [7.799, 7.878, 15.936], [8.456, 7.984, 7.09], [6.737, 3.186, 5.613], [6.584, 7.792, 14.887], [7.781, 0.128, 9.691], [1.851, 8.677, 5.329], [4.493, 2.761, 18.882], [4.564, 2.145, 22.473], [10.297, 1.672, 14.758], [7.94, 3.02, 18.787], [0.931, 0.787, 18.742], [2.813, 0.997, 22.897], [2.497, 9.834, 19.287], [4.299, 0.898, 17.773], [2.811, 10.063, 21.37], [6.316, 10.061, 21.368], [3.086, 7.609, 18.249], [4.564, 3.398, 20.891], [7.33, 5.677, 13.457], [6.316, 8.688, 22.838], [9.814, 8.688, 22.849], [8.075, 8.65, 20.886], [8.203, 4.182, 17.251], [2.812, 6.25, 22.898], [5.867, 7.494, 18.94], [4.564, 0.674, 21.082], [9.811, 4.808, 21.374], [8.063, 5.926, 21.078], [6.315, 0.996, 22.896], [3.043, 4.663, 19.276], [7.634, 8.361, 18.772], [4.563, 7.396, 22.47], [4.43, 9.122, 18.61], [1.056, 8.65, 20.886], [8.066, 3.4, 20.889], [2.448, 2.196, 18.922], [9.762, 4.707, 19.267], [7.858, 9.262, 16.823], [1.063, 0.677, 21.081], [2.81, 4.809, 21.376], [4.562, 5.923, 21.083], [1.252, 3.992, 18.65], [6.201, 4.393, 19.187], [6.315, 3.438, 22.844], [4.144, 3.452, 17.049], [8.066, 0.677, 21.078], [8.408, 3.45, 14.591], [10.106, 9.913, 19.274], [1.062, 3.399, 20.894], [2.809, 8.689, 22.838], [6.314, 6.248, 22.897], [8.066, 2.144, 22.472], [6.314, 4.81, 21.373], [9.17, 5.371, 14.276], [4.565, 8.648, 20.886], [7.567, 6.802, 17.2], [10.143, 4.873, 15.94], [9.67, 2.769, 16.292], [9.148, 7.247, 15.282], [1.484, 0.396, 16.938], [10.138, 2.375, 18.529], [8.065, 7.396, 22.469], [9.609, 7.566, 18.662], [9.809, 3.436, 22.848], [2.843, 1.804, 16.486], [6.356, 0.52, 17.056], [1.06, 7.397, 22.471], [1.012, 6.044, 18.021], [9.81, 6.244, 22.899], [9.814, 10.058, 21.372], [9.813, 0.993, 22.899], [1.061, 5.924, 21.083], [9.446, 5.834, 17.58], [5.896, 1.484, 15.437], [10.47, 4.406, 13.189], [1.174, 7.952, 18.9], [2.813, 3.439, 22.849], [1.063, 2.143, 22.476], [6.049, 3.119, 13.949], [5.13, 9.031, 11.647], [5.281, 5.422, 14.953], [6.313, 1.898, 18.717], [3.755, 10.499, 12.549], [4.883, 5.845, 17.507], [1.31, 3.164, 16.771], [8.216, 1.603, 17.116], [2.853, 1.543, 14.522], [6.415, 9.941, 19.216], [9.833, 2.43, 12.966]]}, "structure_after_r2SCAN": {"cell_angstrom": [10.5, 10.5, 28.0], "elements": "O Si Si O O Si Si O O Si O O Si O O O O O Si O O O O O O O O O Si O O Si O O O Si Si O O O Si O O O Si O O Si O O Si Si Si O Si O O O O Si O O Si Si Si O Si Si O O O O Hf Hf O Hf Hf O O O Hf Hf O O O O O O O O O O Hf O O O Hf Hf Hf O O O O O O Hf O Hf O O O O O O O O O Hf Hf Hf O O O Hf O O O Hf O O Hf Hf Hf O O Hf O O Hf O O Hf O Hf Ac Ce O O O Ac O O O O Ce", "tags": "10001011111010010011000010101010111011110000100001011100011010100010011012111211221212221212222112122111222112121122222121111112121121222211112211111111111", "positions_angstrom": [[0.201, 10.451, 9.978], [2.773, 7.508, 5.982], [5.548, 6.995, 6.786], [3.584, 1.217, 7.727], [2.669, 1.593, 10.003], [3.217, 6.475, 8.493], [0.029, 4.822, 10.406], [2.925, 2.645, 12.29], [4.284, 9.942, 9.757], [5.706, 6.36, 13.895], [8.152, 2.541, 9.154], [2.497, 7.604, 7.582], [2.564, 1.147, 12.983], [8.548, 8.969, 5.824], [0.393, 4.509, 6.561], [1.207, 8.635, 11.728], [6.854, 7.806, 7.298], [10.115, 5.268, 8.924], [3.974, 0.919, 9.266], [7.046, 8.48, 11.017], [9.142, 8.653, 8.395], [6.147, 5.694, 6.025], [2.276, 0.732, 5.595], [8.913, 0.657, 7.362], [1.184, 3.687, 10.532], [10.33, 0.14, 5.217], [1.029, 0.713, 12.388], [8.212, 4.478, 7.268], [0.309, 10.005, 11.543], [4.796, 1.503, 5.445], [9.144, 4.188, 10.946], [2.027, 4.667, 6.515], [2.864, 6.87, 10.075], [9.208, 10.034, 11.935], [5.23, 1.937, 9.644], [0.05, 9.358, 8.815], [5.268, 3.546, 9.425], [6.537, 0.083, 12.169], [4.851, 7.071, 12.716], [4.693, 9.003, 16.892], [6.69, 4.342, 6.725], [7.545, 0.778, 5.101], [4.416, 7.71, 5.83], [2.776, 3.269, 6.105], [7.675, 9.957, 11.191], [5.593, 3.934, 7.868], [2.401, 5.958, 5.547], [9.656, 5.201, 7.376], [9.346, 6.672, 6.766], [7.669, 2.426, 11.893], [8.824, 0.057, 5.83], [2.656, 3.034, 10.712], [1.395, 7.398, 10.636], [0.719, 8.0, 9.346], [1.202, 10.078, 5.922], [2.55, 5.073, 8.003], [4.798, 6.534, 8.147], [0.559, 6.132, 11.198], [3.841, 4.007, 10.106], [6.364, 1.635, 5.858], [6.471, 4.166, 10.326], [6.475, 1.238, 7.44], [7.831, 3.307, 10.559], [3.366, 1.736, 6.212], [7.773, 1.135, 8.424], [0.888, 9.844, 7.513], [7.311, 7.709, 15.98], [8.456, 7.984, 7.09], [6.737, 3.186, 5.613], [6.207, 7.65, 14.811], [7.72, 0.134, 9.693], [1.851, 8.677, 5.329], [3.939, 2.544, 18.918], [3.955, 1.912, 22.496], [9.829, 1.44, 14.793], [7.359, 2.829, 18.785], [0.371, 0.563, 18.751], [2.204, 0.764, 22.92], [1.901, 9.616, 19.309], [3.739, 0.668, 17.776], [2.201, 9.829, 21.393], [5.707, 9.828, 21.391], [2.499, 7.405, 18.246], [3.954, 3.165, 20.915], [7.069, 5.581, 13.388], [5.706, 8.455, 22.861], [9.204, 8.454, 22.873], [7.465, 8.417, 20.91], [7.617, 3.981, 17.234], [2.202, 6.016, 22.922], [5.275, 7.265, 18.99], [3.954, 0.44, 21.106], [9.202, 4.574, 21.397], [7.454, 5.693, 21.102], [5.705, 0.763, 22.92], [2.441, 4.447, 19.31], [7.022, 8.147, 18.814], [3.954, 7.162, 22.493], [3.843, 8.916, 18.614], [0.446, 8.416, 20.91], [7.456, 3.167, 20.913], [1.881, 1.977, 18.928], [9.132, 4.478, 19.288], [7.33, 9.086, 16.864], [0.453, 0.444, 21.104], [2.201, 4.576, 21.4], [3.953, 5.69, 21.107], [0.666, 3.784, 18.679], [5.599, 4.152, 19.2], [5.706, 3.204, 22.868], [3.6, 3.248, 17.092], [7.456, 0.443, 21.101], [8.074, 3.294, 14.537], [9.518, 9.715, 19.293], [0.453, 3.165, 20.917], [2.2, 8.456, 22.861], [5.704, 6.015, 22.92], [7.456, 1.91, 22.495], [5.704, 4.577, 21.397], [8.822, 5.221, 14.336], [3.955, 8.415, 20.91], [6.962, 6.628, 17.205], [9.64, 4.649, 16.052], [9.149, 2.549, 16.33], [8.711, 7.035, 15.467], [0.935, 0.222, 16.94], [9.583, 2.169, 18.514], [7.456, 7.162, 22.493], [9.002, 7.356, 18.723], [9.2, 3.202, 22.871], [2.314, 1.631, 16.521], [5.806, 0.312, 17.057], [0.451, 7.163, 22.494], [0.4, 5.842, 18.084], [9.201, 6.011, 22.922], [9.204, 9.824, 21.395], [9.204, 0.759, 22.922], [0.452, 5.691, 21.106], [8.844, 5.641, 17.612], [5.393, 1.271, 15.424], [10.215, 4.324, 13.304], [0.577, 7.727, 18.932], [2.204, 3.205, 22.872], [0.453, 1.91, 22.499], [5.714, 2.88, 13.87], [5.014, 9.013, 11.711], [4.957, 5.231, 14.802], [5.759, 1.672, 18.713], [3.64, 10.545, 12.621], [4.335, 5.654, 17.458], [0.784, 2.976, 16.795], [7.666, 1.409, 17.111], [2.435, 1.517, 14.529], [5.813, 9.725, 19.247], [9.632, 2.333, 13.032]]}, "run_times": ["melt and quench of 2 cells with the learned potential PET-MAD, 64 runs (155 atoms): 1,849 to 4,348 s each on 4 vCPUs (AMD EPYC, Intel Xeon).", "r²SCAN relaxation, 128 runs (155 atoms): 403 to 8,822 s each on 16 vCPUs (AMD EPYC, Intel Xeon).", "HSE06 single point, 4 runs (155 atoms): 722 to 1,228 s each on 16 vCPUs (AMD EPYC, Intel Xeon)."]}